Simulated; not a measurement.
{"material": "La₀.₅Bi₀.₅Al₀.₇₅Sc₀.₂₅O₃/NaTa₀.₇₅Nb₀.₂₅O₃ on NaTa₀.₇₅Nb₀.₂₅O₃(001)", "family": "junctions of perovskite oxides", "design": {"substrate": "NaTa0.75Nb0.25O3", "face": "001", "first": "La0.5Bi0.5Al0.75Sc0.25O3", "second": "NaTa0.75Nb0.25O3"}, "junction": "La₀.₅Bi₀.₅Al₀.₇₅Sc₀.₂₅O₃/NaTa₀.₇₅Nb₀.₂₅O₃ on NaTa₀.₇₅Nb₀.₂₅O₃(001)", "structure": "perovskite", "substrate": "NaTa₀.₇₅Nb₀.₂₅O₃", "face": "(001)", "method": {"program": "dft", "version": "0.2.0 for most permittivities and relaxations of superlattices", "settings": "PAW at 520 eV. Each layer is relaxed in r²SCAN as a strained bulk crystal. Its band edges are those of a dielectric-dependent hybrid, which is PBE0 with its share of exact exchange set once to the inverse of the layer's electronic permittivity in r²SCAN. r²SCAN adds the shifts from a finer k-mesh and from spin–orbit coupling. The potentials at the atoms of an r²SCAN superlattice line up the two layers, whose middles are held while the interfaces relax, and the barriers are the mean of its two interfaces'."}, "check_against_measurements": {"summary": "The barrier for holes was compared with five measured junctions (Schafranek et al., 2011; Treske et al., 2015; Baniecki et al., 2017; Kim et al., 2019; Hoffmann et al., 2026), which are too few for a verdict. Two of the five are photoemission values that their authors think 0.3 and 0.4 eV too small, and two more junctions were left out since laboratories disagree. Its mean error was 0.58 eV in a value, more than the measured values' mean size of 0.34 eV, and 0.43 eV in a change between two junctions, which beats predicting no change (0.73 eV) only through one of the five. Two barriers calculated as 1.1 eV were measured as 0.16 and 0.30 eV, and one calculated as −0.54 eV as 0.15 eV. HSE06, which hadn't been chosen beforehand, did better on the same five, with 0.37 eV in a value and 0.16 eV in a change. The barrier for electrons did worse than predicting no change, with a mean error of 1.2 eV on six junctions, whose values were derived from valence offsets and gaps, or from tunnelling fits that their authors call underestimates (Kim et al., 2017 and 2019; Cho et al., 2021). Alloys and the gaps are unchecked.", "properties": {"barrier for holes": {"bar": "missed, with too few cases, an error in a change of 0.43 eV, against a bar of 0.35 and 0.73 for predicting no change, and an error in a value of 0.58 eV, against a bar of 0.17", "least_change_taken_as_resolved": "0.75 eV"}}, "failed": {"barrier for electrons": "an error in a change of 0.83 eV, against a bar of 0.13 and 0.27 for predicting no change"}}, "warnings": "An alloy is one small ordered cell, the interfaces are undoped, and the atoms don't vibrate. Whether a layer could be grown, or would relax its strain, separate or take another structure, is untested. Each bulk layer keeps a centre of inversion, so a ferroelectric is calculated unpolarised. The superlattice's free planes can polarise. In five junctions with a titanate, barring their moves in the plane changed the r²SCAN line-up by up to 0.05 eV. Relaxed in the DFT code's r²SCAN, eleven alloys' lattice constants lay from 0.1% below to 0.8% above the interpolated ones, so an alloy's strains can be out by that much. Two B cations in equal amounts are in rock-salt order, whose gap may be far from a random alloy's. The layers share an AO plane at one interface and a BO₂ plane at the other, and the barriers are the mean of the two. Those planes leave no charge even where the cations' valences differ, so any electron gas is left out.", "definitions": "The barrier for electrons is the second layer's conduction edge less the first's, and that for holes is the first's valence edge less the second's. Of the four methods, the last is the result, and the only one that the check against measurements speaks of. The substrate only sets the lattice in the plane. Strain is positive under tension, against a lattice that in an alloy is interpolated linearly between calculated ones.", "barriers_from_the_first_layer_into_the_second_eV": {"r²SCAN": {"electrons": -1.379, "holes": 0.312}, "HSE06": {"electrons": -1.261, "holes": 0.451}, "dielectric-dependent hybrid": {"electrons": -1.23, "holes": 0.457}, "that hybrid with spin–orbit coupling": {"electrons": -0.476, "holes": 0.451}}, "calculated_alignment": "staggered (type II)", "layers": [{"material": "La₀.₅Bi₀.₅Al₀.₇₅Sc₀.₂₅O₃", "is_an_ordered_model_of_an_alloy": true, "strains_along_the_cell_vectors_in_the_plane_percent": [0.83, 0.83], "principal_strains_in_the_plane_percent": [0.83, 0.83], "strain_along_the_growth_percent": -0.15, "mean_bonds_A": {"Al–O": 1.927, "Sc–O": 2.072}, "mean_B_O_B_angles_degrees": {"in the plane": 161.5, "across the plane": 161.2}, "electronic_permittivity_r2scan": 5.13, "share_of_exact_exchange": 0.195, "orbitals_of_the_edges_r2scan": {"valence": {"O 2p": 0.818, "Al 3p": 0.008, "La 5d": 0.006, "Bi 6s": 0.139, "Bi 6p": 0.016}, "conduction": {"O 2s": 0.103, "O 2p": 0.108, "Al 3p": 0.021, "Sc 3d": 0.118, "La 5s": 0.007, "La 6s": 0.025, "La 5d": 0.02, "La 4f": 0.02, "Bi 6p": 0.569}}, "gap_eV": {"r²SCAN": 3.951, "HSE06": 4.652, "dielectric-dependent hybrid": 4.944, "that hybrid with spin–orbit coupling": 4.163}, "structure_before_relaxing_A": {"symbols": ["O", "O", "O", "O", "O", "O", "O", "O", "O", "O", "O", "O", "Al", "Al", "Al", "Sc", "La", "Bi", "La", "Bi"], "cell": [[5.491, 0.0, 0.0], [0.0, 5.491, 0.0], [0.0, 0.0, 7.664066]], "positions": [[1.235475, 1.510025, -0.191597], [3.980975, 1.235475, 0.191597], [1.510025, 4.255525, -0.191597], [4.255525, 3.980975, 0.191597], [0.274557, 0.0, 1.916016], [2.470943, 2.7455, 1.916016], [1.235475, 1.510025, 4.02363], [3.980975, 1.235475, 3.640436], [1.510025, 4.255525, 4.02363], [4.255525, 3.980975, 3.640436], [-0.274557, 0.0, 5.748049], [3.020057, 2.7455, 5.748049], [0.0, 0.0, 0.0], [2.7455, 2.7455, 0.0], [0.0, 0.0, 3.832033], [2.7455, 2.7455, 3.832033], [2.7455, 0.0, 1.916016], [0.0, 2.7455, 1.916016], [2.7455, 0.0, 5.748049], [0.0, 2.7455, 5.748049]]}, "structure_after_relaxing_A": {"symbols": ["O", "O", "O", "O", "O", "O", "O", "O", "O", "O", "O", "O", "Al", "Al", "Al", "Sc", "La", "Bi", "La", "Bi"], "cell": [[5.491, 0.0, 0.0], [0.0, 5.491, 0.0], [0.04184, 0.039122, 7.690128]], "positions": [[1.458309, 1.357351, 7.514663], [4.136404, 1.369177, 0.205707], [1.396437, 4.160945, 7.484422], [4.074532, 4.172771, 0.175465], [0.277707, 0.155241, 1.910155], [2.42569, 2.75605, 1.822638], [1.04013, 1.609425, 4.002398], [3.924633, 1.047126, 3.657765], [1.608208, 4.482996, 4.032363], [4.49271, 3.920696, 3.68773], [5.255134, -0.116119, 5.779973], [3.10715, 2.774072, 5.86749], [-0.0, 0.0, -0.0], [2.7455, 2.7455, -0.0], [0.02092, 0.019561, 3.845064], [2.76642, 2.765061, 3.845064], [2.777376, -0.067235, 1.84818], [0.100969, 2.454972, 1.910191], [2.755465, 0.106357, 5.841948], [-0.059129, 3.07515, 5.779937]]}}, {"material": "NaTa₀.₇₅Nb₀.₂₅O₃", "is_an_ordered_model_of_an_alloy": true, "strains_along_the_cell_vectors_in_the_plane_percent": [0.0, 0.0], "principal_strains_in_the_plane_percent": [0.0, 0.0], "strain_along_the_growth_percent": 0.16, "mean_bonds_A": {"Ta–O": 1.981, "Nb–O": 1.983}, "mean_B_O_B_angles_degrees": {"in the plane": 156.7, "across the plane": 157.9}, "electronic_permittivity_r2scan": 4.94, "share_of_exact_exchange": 0.202, "orbitals_of_the_edges_r2scan": {"valence": {"O 2p": 0.991}, "conduction": {"O 2p": 0.018, "Ta 5d": 0.441, "Nb 4d": 0.539}}, "gap_eV": {"r²SCAN": 2.885, "HSE06": 3.842, "dielectric-dependent hybrid": 4.171, "that hybrid with spin–orbit coupling": 4.138}, "structure_before_relaxing_A": {"symbols": ["O", "O", "O", "O", "O", "O", "O", "O", "O", "O", "O", "O", "Ta", "Ta", "Ta", "Nb", "Na", "Na", "Na", "Na"], "cell": [[5.491, 0.0, 0.0], [0.0, 5.491, 0.0], [0.0, 0.0, 7.765]], "positions": [[1.235475, 1.510025, -0.194136], [3.980975, 1.235475, 0.194136], [1.510025, 4.255525, -0.194136], [4.255525, 3.980975, 0.194136], [0.274534, 0.0, 1.94125], [2.470966, 2.7455, 1.94125], [1.235475, 1.510025, 4.076636], [3.980975, 1.235475, 3.688364], [1.510025, 4.255525, 4.076636], [4.255525, 3.980975, 3.688364], [-0.274534, 0.0, 5.82375], [3.020034, 2.7455, 5.82375], [0.0, 0.0, 0.0], [2.7455, 2.7455, 0.0], [0.0, 0.0, 3.8825], [2.7455, 2.7455, 3.8825], [2.7455, 0.0, 1.94125], [0.0, 2.7455, 1.94125], [2.7455, 0.0, 5.82375], [0.0, 2.7455, 5.82375]]}, "structure_after_relaxing_A": {"symbols": ["O", "O", "O", "O", "O", "O", "O", "O", "O", "O", "O", "O", "Ta", "Ta", "Ta", "Nb", "Na", "Na", "Na", "Na"], "cell": [[5.491, 0.0, 0.0], [0.0, 5.491, 0.0], [8.3e-05, 0.000276, 7.777133]], "positions": [[1.163788, 1.580081, 7.508002], [3.90917, 1.165412, 0.268958], [1.581913, 4.325865, 7.508175], [4.327295, 3.911195, 0.26913], [0.371299, 0.074934, 1.944424], [2.373956, 2.820401, 1.943435], [1.158147, 1.583768, 4.156686], [3.905621, 1.160677, 3.620723], [1.585461, 4.330599, 4.15641], [4.332936, 3.907508, 3.620447], [5.119784, -0.074658, 5.832709], [3.117127, 2.670876, 5.833698], [-0.0, -0.0, -0.0], [2.7455, 2.7455, -0.0], [4.1e-05, 0.000138, 3.888566], [2.745541, 2.745638, 3.888566], [2.761424, -0.131296, 1.947375], [-0.016945, 2.616037, 1.947292], [2.729658, 0.131572, 5.829757], [0.017028, 2.875239, 5.82984]]}}], "superlattice": {"thicknesses_A": {"La₀.₅Bi₀.₅Al₀.₇₅Sc₀.₂₅O₃": 21.1, "NaTa₀.₇₅Nb₀.₂₅O₃": 25.3}, "atoms_held": [1, 3, 6, 8, 11, 14, 17, 20, 23, 26, 29, 31, 34, 36, 39, 42, 45, 48, 51, 53, 56, 59, 63, 66, 70, 73, 76, 79, 82, 85, 89, 92, 95, 98, 102, 105, 108, 111, 115, 118], "structure_before_relaxing_A": {"symbols": ["O", "O", "O", "O", "O", "O", "O", "O", "O", "O", "O", "O", "O", "O", "O", "O", "O", "O", "O", "O", "O", "O", "O", "O", "O", "O", "O", "O", "O", "O", "O", "O", "O", "Al", "Al", "Al", "Al", "Al", "Al", "Al", "Al", "Sc", "Sc", "Sc", "La", "La", "La", "Bi", "Bi", "Bi", "La", "La", "Bi", "Bi", "Bi", "O", "O", "O", "O", "O", "O", "O", "O", "O", "O", "O", "O", "O", "O", "O", "O", "O", "O", "O", "O", "O", "O", "O", "O", "O", "O", "O", "O", "O", "O", "O", "O", "O", "O", "O", "O", "O", "O", "O", "Ta", "Ta", "Ta", "Ta", "Ta", "Ta", "Ta", "Ta", "Ta", "Ta", "Nb", "Nb", "Nb", "Na", "Na", "Na", "Na", "Na", "Na", "Na", "Na", "Na", "Na", "Na", "Na", "Na"], "cell": [[5.491, 0.0, 0.0], [0.0, 5.491, 0.0], [0.11533, 0.108482, 46.423534]], "positions": [[1.531798, 1.426712, 46.248069], [1.458309, 1.357351, 7.514663], [1.500149, 1.396473, 15.204791], [4.178244, 1.408299, 7.895835], [4.220084, 1.447421, 15.585963], [1.469926, 4.230306, 46.217828], [1.396437, 4.160945, 7.484422], [1.438277, 4.200067, 15.17455], [4.116372, 4.211893, 7.865593], [4.158212, 4.251015, 15.555721], [0.277707, 0.155241, 1.910155], [0.319547, 0.194363, 9.600283], [0.361387, 0.233485, 17.290411], [2.42569, 2.75605, 1.822638], [2.46753, 2.795172, 9.512766], [2.50937, 2.834294, 17.202894], [1.04013, 1.609425, 4.002398], [1.08197, 1.648547, 11.692526], [1.12381, 1.687669, 19.382654], [3.924633, 1.047126, 3.657765], [3.966473, 1.086248, 11.347893], [4.008313, 1.12537, 19.038021], [1.608208, 4.482996, 4.032363], [1.650048, 4.522118, 11.722491], [1.691888, 4.56124, 19.412619], [4.49271, 3.920696, 3.68773], [4.53455, 3.959818, 11.377858], [4.57639, 3.99894, 19.067986], [5.255134, 5.374881, 5.779973], [5.296974, 5.414003, 13.470101], [3.10715, 2.774072, 5.86749], [3.14899, 2.813194, 13.557618], [3.19083, 2.852316, 21.247746], [-0.0, 0.0, -0.0], [0.04184, 0.039122, 7.690128], [0.08368, 0.078244, 15.380256], [2.78734, 2.784622, 7.690128], [2.82918, 2.823744, 15.380256], [0.02092, 0.019561, 3.845064], [0.06276, 0.058683, 11.535192], [0.1046, 0.097805, 19.22532], [2.76642, 2.765061, 3.845064], [2.80826, 2.804183, 11.535192], [2.8501, 2.843305, 19.22532], [2.777376, 5.423765, 1.84818], [2.819216, 5.462887, 9.538308], [2.861056, 5.502009, 17.228436], [0.100969, 2.454972, 1.910191], [0.142809, 2.494094, 9.600319], [0.184649, 2.533216, 17.290447], [2.755465, 0.106357, 5.841948], [2.797305, 0.145479, 13.532076], [5.431871, 3.07515, 5.779937], [5.473711, 3.114272, 13.470065], [5.515551, 3.153394, 21.160193], [1.278786, 1.687459, 22.823004], [1.278869, 1.687735, 30.600137], [1.278952, 1.688011, 38.37727], [4.024251, 1.273066, 23.361093], [4.024334, 1.273342, 31.138226], [4.024417, 1.273618, 38.915359], [3.90917, 1.165412, 0.268958], [1.696911, 4.433243, 22.823177], [1.696994, 4.433519, 30.60031], [1.697077, 4.433795, 38.377443], [4.442376, 4.018849, 23.361265], [4.442459, 4.019125, 31.138398], [4.442542, 4.019401, 38.915531], [4.327295, 3.911195, 0.26913], [0.48638, 0.182588, 25.036559], [0.486463, 0.182864, 32.813692], [0.486546, 0.18314, 40.590825], [2.489037, 2.928055, 25.03557], [2.48912, 2.928331, 32.812703], [2.489203, 2.928607, 40.589836], [1.273228, 1.691422, 27.248821], [1.273311, 1.691698, 35.025954], [1.273394, 1.691974, 42.803087], [4.020702, 1.268331, 26.712858], [4.020785, 1.268607, 34.489991], [4.020868, 1.268883, 42.267124], [1.700542, 4.438253, 27.248545], [1.700625, 4.438529, 35.025678], [1.700708, 4.438805, 42.802811], [4.448017, 4.015162, 26.712582], [4.4481, 4.015438, 34.489715], [4.448183, 4.015714, 42.266848], [5.234782, 5.52372, 21.147711], [5.234865, 5.523996, 28.924844], [5.234948, 5.524272, 36.701977], [5.235031, 5.524548, 44.47911], [3.232208, 2.77853, 28.925833], [3.232291, 2.778806, 36.702966], [3.232374, 2.779082, 44.480099], [0.115081, 0.107654, 23.092135], [0.115164, 0.10793, 30.869268], [0.115247, 0.108206, 38.646401], [2.860581, 2.853154, 23.092135], [2.860664, 2.85343, 30.869268], [2.860747, 2.853706, 38.646401], [2.7455, 2.7455, 0.0], [0.115122, 0.107792, 26.980701], [0.115205, 0.108068, 34.757834], [0.115288, 0.108344, 42.534967], [2.860622, 2.853292, 26.980701], [2.860705, 2.853568, 34.757834], [2.860788, 2.853844, 42.534967], [2.876505, 5.467358, 25.03951], [2.876588, 5.467634, 32.816643], [2.876671, 5.46791, 40.593776], [0.098136, 2.723691, 25.039427], [0.098219, 2.723967, 32.81656], [5.589302, 2.724243, 40.593693], [2.844656, 0.23895, 21.144759], [2.844739, 0.239226, 28.921892], [2.844822, 0.239502, 36.699025], [2.844905, 0.239778, 44.476158], [0.132109, 2.982893, 28.921975], [0.132192, 2.983169, 36.699108], [0.132275, 2.983445, 44.476241]]}, "structure_after_relaxing_A": {"symbols": ["O", "O", "O", "O", "O", "O", "O", "O", "O", "O", "O", "O", "O", "O", "O", "O", "O", "O", "O", "O", "O", "O", "O", "O", "O", "O", "O", "O", "O", "O", "O", "O", "O", "Al", "Al", "Al", "Al", "Al", "Al", "Al", "Al", "Sc", "Sc", "Sc", "La", "La", "La", "Bi", "Bi", "Bi", "La", "La", "Bi", "Bi", "Bi", "O", "O", "O", "O", "O", "O", "O", "O", "O", "O", "O", "O", "O", "O", "O", "O", "O", "O", "O", "O", "O", "O", "O", "O", "O", "O", "O", "O", "O", "O", "O", "O", "O", "O", "O", "O", "O", "O", "O", "Ta", "Ta", "Ta", "Ta", "Ta", "Ta", "Ta", "Ta", "Ta", "Ta", "Nb", "Nb", "Nb", "Na", "Na", "Na", "Na", "Na", "Na", "Na", "Na", "Na", "Na", "Na", "Na", "Na"], "cell": [[5.491, 0.0, 0.0], [0.0, 5.491, 0.0], [0.11533, 0.108482, 46.423534]], "positions": [[1.45577, 1.489558, 46.223676], [1.458309, 1.357351, 7.514663], [1.4714, 1.421924, 15.181334], [4.178244, 1.408299, 7.895835], [4.194574, 1.413016, 15.594178], [1.543401, 4.314551, 46.199506], [1.396437, 4.160945, 7.484422], [1.461815, 4.219712, 15.136197], [4.116372, 4.211893, 7.865593], [4.186949, 4.217585, 15.548585], [0.327299, 0.145706, 1.914848], [0.319547, 0.194363, 9.600283], [0.407648, 0.212247, 17.259867], [2.400986, 2.767536, 1.868923], [2.46753, 2.795172, 9.512766], [2.497799, 2.873231, 17.193065], [1.063797, 1.584549, 4.054701], [1.08197, 1.648547, 11.692526], [1.104249, 1.696645, 19.348833], [3.967936, 1.079616, 3.615964], [3.966473, 1.086248, 11.347893], [4.081979, 1.22866, 18.847119], [1.604597, 4.470583, 4.069091], [1.650048, 4.522118, 11.722491], [1.562663, 4.485211, 19.492603], [4.478358, 3.930904, 3.700647], [4.53455, 3.959818, 11.377858], [4.517564, 4.052213, 19.025763], [5.241964, 5.374911, 5.787588], [5.296974, 5.414003, 13.470101], [3.113271, 2.763943, 5.879776], [3.14899, 2.813194, 13.557618], [3.264233, 2.721924, 21.232661], [-0.003203, -0.032555, -0.105378], [0.04184, 0.039122, 7.690128], [0.092116, 0.059051, 15.37028], [2.78734, 2.784622, 7.690128], [2.804057, 2.824794, 15.377955], [0.03437, 0.004967, 3.852158], [0.06276, 0.058683, 11.535192], [0.075194, 0.139211, 19.208914], [2.751879, 2.767154, 3.875005], [2.80826, 2.804183, 11.535192], [2.836884, 2.834257, 19.219975], [2.762641, 5.410924, 1.844079], [2.819216, 5.462887, 9.538308], [2.847004, 5.47297, 17.233176], [0.022386, 2.407518, 1.971981], [0.142809, 2.494094, 9.600319], [0.098734, 2.495402, 17.228106], [2.757097, 0.109138, 5.850573], [2.797305, 0.145479, 13.532076], [5.435318, 3.07119, 5.80506], [5.473711, 3.114272, 13.470065], [5.619581, 3.190933, 20.833495], [1.293323, 1.679922, 22.866718], [1.278869, 1.687735, 30.600137], [1.275509, 1.691179, 38.362598], [4.031705, 1.283016, 23.454097], [4.024334, 1.273342, 31.138226], [4.01573, 1.283672, 38.919732], [4.121388, 1.325729, 0.287951], [1.67873, 4.41778, 22.802415], [1.696994, 4.433519, 30.60031], [1.692389, 4.433739, 38.362236], [4.448331, 4.024391, 23.39505], [4.442459, 4.019125, 31.138398], [4.426756, 4.022799, 38.920617], [4.16781, 4.109444, 0.272938], [0.51394, 0.165486, 25.05148], [0.486463, 0.182864, 32.813692], [0.486593, 0.19579, 40.588127], [2.466944, 2.960536, 25.067435], [2.48912, 2.928331, 32.812703], [2.443966, 2.947479, 40.561048], [1.281595, 1.7003, 27.261978], [1.273311, 1.691698, 35.025954], [1.269521, 1.71008, 42.786414], [4.040863, 1.295847, 26.709625], [4.020785, 1.268607, 34.489991], [4.018769, 1.292467, 42.235702], [1.705766, 4.448836, 27.282472], [1.700625, 4.438529, 35.025678], [1.702562, 4.444917, 42.792688], [4.441573, 4.037754, 26.720811], [4.4481, 4.015438, 34.489715], [4.424254, 4.038501, 42.240422], [5.21914, 5.534965, 21.161802], [5.229123, 5.532389, 28.928155], [5.234948, 5.524272, 36.701977], [5.260557, 5.563123, 44.49033], [3.247115, 2.777386, 28.933027], [3.232291, 2.778806, 36.702966], [3.266496, 2.794986, 44.419752], [0.085198, 0.172938, 23.107081], [0.115164, 0.10793, 30.869268], [0.117397, 0.100688, 38.683274], [2.867424, 2.897884, 23.141848], [2.860664, 2.85343, 30.869268], [2.852744, 2.846425, 38.608134], [2.725068, 2.763308, -0.178506], [0.127112, 0.09916, 26.987607], [0.115205, 0.108068, 34.757834], [0.104582, 0.038936, 42.609249], [2.863469, 2.846548, 27.004827], [2.860705, 2.853568, 34.757834], [2.821713, 2.788843, 42.429345], [2.873757, 5.479742, 25.096728], [2.876588, 5.467634, 32.816643], [2.879014, 5.434081, 40.585061], [0.101032, 2.743757, 25.085468], [0.098219, 2.723967, 32.81656], [5.555305, 2.682633, 40.590479], [2.812658, 0.265005, 21.077989], [2.851886, 0.237572, 28.944171], [2.844822, 0.239502, 36.699025], [2.840369, 0.170047, 44.454199], [0.134515, 2.983225, 28.936798], [0.132192, 2.983169, 36.699108], [0.123284, 2.882037, 44.502812]]}}, "run_times": ["r²SCAN relaxation of a strained layer in the DFT code, 4 runs (20 atoms): 48 to 76 s each on 16 vCPUs (AMD EPYC, Intel Xeon).", "r²SCAN bands and permittivity of a strained layer in the DFT code, 2 runs (20 atoms): 108 to 171 s each on 16 vCPUs (AMD EPYC).", "r²SCAN, HSE06, dielectric-dependent hybrid and spin–orbit levels of a strained layer in the DFT code, 2 runs (20 atoms): 148 s each on 16 vCPUs (AMD EPYC, Intel Xeon).", "r²SCAN relaxation of the superlattice (120 atoms): 307 s on 16 vCPUs (AMD EPYC)."]}